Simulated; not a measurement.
{"material": "Ge/Si₀.₂₅Ge₀.₇₅ on Si₀.₁₂₅Ge₀.₈₇₅(001)", "family": "junctions of silicon, germanium and tin", "design": {"substrate": "Si0.125Ge0.875", "face": "001", "first": "Ge", "second": "Si0.25Ge0.75"}, "junction": "Ge/Si₀.₂₅Ge₀.₇₅ on Si₀.₁₂₅Ge₀.₈₇₅(001)", "substrate": "Si0.125Ge0.875", "face": "001", "method": "VASP. Each layer is strained to the substrate's lattice and relaxed in r²SCAN+rVV10. Its band edges are HSE06's, plus the shift that spin–orbit coupling gives the valence edge in r²SCAN. A superlattice of the two, relaxed in r²SCAN, lines them up. An alloy's conduction edge is the centre of its lowest unfolded valley. Its valence edge comes from the centre of its cell's three top levels, split again by the standard three-band formula, with its parents' calculated splitting under this strain and the cell's own strength of spin–orbit coupling.", "check_against_measurements": {"summary": "Against 19 measured junctions on (001), the barrier for holes missed by 0.10 eV on average, which passed narrowly. Most were measured by only one laboratory each, 17 have pure silicon as one side, and only three differ in tin, by up to 10%. The four barriers for electrons all join silicon to alloys with at most 35% germanium, so those in germanium-rich or tin alloys are unchecked, as are junctions of germanium with its tin alloys, the (110) face and the gaps.", "properties": {"barrier for holes": {"bar": "met", "least_change_taken_as_resolved": "0.2 eV"}, "barrier for electrons": {"bar": "missed, with only four measured junctions against the six needed, though those were 0.05 eV off on average", "least_change_taken_as_resolved": "0.2 eV"}}}, "limits": "The atoms are at rest and the interfaces abrupt. Each layer is taken as coherent and uniform, whether or not it could be grown so. This method's gaps are mostly too small, by up to about 0.3 eV in cubic III–V compounds, 0.5 in cubic II–VI ones and 0.9 in ZnO, so it can close a narrow gap that is really open. Against the centre of the top levels in cells of 256 atoms, in r²SCAN without spin–orbit coupling, an alloy's valence edge was mostly within 0.04 eV, but up to 0.12 too low in alloys of very unlike anions, whose highest, partly localised level lay up to 0.18 above it. The small cell also mixes the valleys, so the conduction edge can lie 0.3 eV above the cell's lowest level, and is then uncertain by about 0.1.", "definition": "A barrier is the step in energy that a carrier meets in passing from the first layer into the second, as the mean of the superlattice's two interfaces. For electrons it is the second layer's conduction edge less the first's, and for holes the first layer's valence edge less the second's.", "barriers_eV": {"HSE06": {"electrons": -0.056, "holes": 0.17}, "HSE06 with spin–orbit coupling": {"electrons": -0.056, "holes": 0.206}}, "alignment_as_calculated": "of type II, with electrons in the second layer and holes in the first, whose edges lie 0.65 eV apart, though its smaller barrier is near enough to zero for the method's error to change the type", "first_layer": {"material": "Ge", "cell": "four atoms", "unstrained_a_by_Vegards_law_A": 5.65, "mean_strain_in_plane_percent": -0.48, "strain_along_growth_axis_percent": 0.45, "mean_tensile_stress_in_plane_GPa": -0.7, "mean_bond_lengths_A": {"Ge–Ge": 2.442}, "band_gap_eV": {"HSE06": 0.803, "HSE06 with spin–orbit coupling": 0.707}, "HSE06_valleys_above_conduction_edge_eV": {"L": [-0.0, -0.0, -0.0, -0.0], "Γ": [0.12], "Δ": [0.18, 0.18, 0.27], "X": [0.39, 0.39, 0.47]}, "r2SCAN_splitting_of_top_two_valence_bands_eV": 0.047, "structure_before_relaxing": {"cell_A": [[3.976, 0.0, 0.0], [0.0, 3.976, 0.0], [0.0, 0.0, 5.676]], "symbols": ["Ge", "Ge", "Ge", "Ge"], "positions_A": [[0.0, 0.0, 0.709], [1.988, 0.0, 2.128], [1.988, 1.988, 3.547], [0.0, 1.988, 4.966]]}, "structure_after_relaxing": {"cell_A": [[3.976, 0.0, 0.0], [0.0, 3.976, 0.0], [0.0, 0.0, 5.676]], "symbols": ["Ge", "Ge", "Ge", "Ge"], "positions_A": [[0.0, 0.0, 0.709], [1.988, 0.0, 2.128], [1.988, 1.988, 3.547], [0.0, 1.988, 4.966]]}}, "second_layer": {"material": "Si0.25Ge0.75", "cell": "one special quasirandom structure of 32 atoms", "unstrained_a_by_Vegards_law_A": 5.596, "mean_strain_in_plane_percent": 0.48, "strain_along_growth_axis_percent": -0.55, "mean_tensile_stress_in_plane_GPa": 1.0, "mean_bond_lengths_A": {"Ge–Ge": 2.446, "Si–Ge": 2.408, "Si–Si": 2.371}, "band_gap_eV": {"HSE06": 0.917, "HSE06 with spin–orbit coupling": 0.857}, "HSE06_valleys_above_conduction_edge_eV": {"Δ": [0.12, 0.12, 0.0], "X": [0.26, 0.23, 0.1], "L": [0.13, 0.14, 0.12, 0.15], "Γ": [0.67]}, "splitting_of_top_two_valence_bands_from_its_parents_under_this_strain_eV": 0.046, "small_cells_own_highest_level_above_the_valence_edge_eV": 0.003, "structure_before_relaxing": {"cell_A": [[7.952, 0.0, 0.0], [0.0, 7.952, 0.0], [0.0, 0.0, 11.141]], "symbols": ["Ge", "Ge", "Ge", "Ge", "Si", "Ge", "Ge", "Ge", "Ge", "Ge", "Ge", "Ge", "Si", "Si", "Ge", "Ge", "Ge", "Ge", "Ge", "Si", "Ge", "Ge", "Ge", "Ge", "Ge", "Ge", "Si", "Ge", "Si", "Ge", "Si", "Si"], "positions_A": [[0.0, 0.0, 0.696], [1.988, 0.0, 2.089], [1.988, 1.988, 3.482], [0.0, 1.988, 4.874], [0.0, 0.0, 6.267], [1.988, 0.0, 7.66], [1.988, 1.988, 9.052], [0.0, 1.988, 10.445], [0.0, 3.976, 0.696], [1.988, 3.976, 2.089], [1.988, 5.964, 3.482], [0.0, 5.964, 4.874], [0.0, 3.976, 6.267], [1.988, 3.976, 7.66], [1.988, 5.964, 9.052], [0.0, 5.964, 10.445], [3.976, 0.0, 0.696], [5.964, 0.0, 2.089], [5.964, 1.988, 3.482], [3.976, 1.988, 4.874], [3.976, 0.0, 6.267], [5.964, 0.0, 7.66], [5.964, 1.988, 9.052], [3.976, 1.988, 10.445], [3.976, 3.976, 0.696], [5.964, 3.976, 2.089], [5.964, 5.964, 3.482], [3.976, 5.964, 4.874], [3.976, 3.976, 6.267], [5.964, 3.976, 7.66], [5.964, 5.964, 9.052], [3.976, 5.964, 10.445]]}, "structure_after_relaxing": {"cell_A": [[7.952, 0.0, 0.0], [0.0, 7.952, 0.0], [0.0, 0.0, 11.131]], "symbols": ["Ge", "Ge", "Ge", "Ge", "Si", "Ge", "Ge", "Ge", "Ge", "Ge", "Ge", "Ge", "Si", "Si", "Ge", "Ge", "Ge", "Ge", "Ge", "Si", "Ge", "Ge", "Ge", "Ge", "Ge", "Ge", "Si", "Ge", "Si", "Ge", "Si", "Si"], "positions_A": [[-0.005, -0.005, 0.698], [1.998, -0.004, 2.092], [2.015, 1.993, 3.513], [-0.0, 1.992, 4.928], [-0.008, -0.012, 6.267], [1.968, -0.006, 7.623], [1.984, 2.018, 9.002], [-0.0, 1.996, 10.431], [-0.008, 3.982, 0.703], [1.994, 3.981, 2.086], [1.984, 5.961, 3.497], [-0.024, 5.959, 4.899], [0.017, 3.987, 6.288], [1.994, 3.981, 7.603], [2.015, 5.933, 9.018], [-0.023, 5.956, 10.4], [3.982, -0.036, 0.666], [5.955, -0.027, 2.123], [5.937, 1.997, 3.521], [3.976, 2.019, 4.904], [3.984, 0.02, 6.239], [5.984, -0.028, 7.653], [5.969, 1.992, 9.025], [3.977, 1.992, 10.422], [3.987, 4.012, 0.671], [5.96, 4.004, 2.118], [5.966, 5.957, 3.504], [3.998, 5.933, 4.877], [3.957, 3.958, 6.262], [5.956, 4.003, 7.63], [5.939, 5.958, 9.039], [3.999, 5.96, 10.393]]}}, "superlattice_before_relaxing": {"cell_A": [[7.952, 0.0, 0.0], [0.0, 7.952, 0.0], [0.0, 0.0, 33.723]], "symbols": ["Ge", "Ge", "Ge", "Ge", "Ge", "Ge", "Ge", "Ge", "Ge", "Ge", "Ge", "Ge", "Ge", "Ge", "Ge", "Ge", "Ge", "Ge", "Ge", "Ge", "Ge", "Ge", "Ge", "Ge", "Ge", "Ge", "Ge", "Ge", "Ge", "Ge", "Ge", "Ge", "Ge", "Ge", "Ge", "Ge", "Ge", "Ge", "Ge", "Ge", "Ge", "Ge", "Ge", "Ge", "Ge", "Ge", "Ge", "Ge", "Ge", "Ge", "Ge", "Ge", "Si", "Ge", "Ge", "Ge", "Ge", "Ge", "Ge", "Ge", "Si", "Si", "Ge", "Ge", "Ge", "Ge", "Ge", "Si", "Ge", "Ge", "Ge", "Ge", "Ge", "Ge", "Si", "Ge", "Si", "Ge", "Si", "Si", "Ge", "Ge", "Ge", "Ge", "Ge", "Ge", "Ge", "Ge", "Ge", "Ge", "Ge", "Si", "Ge", "Ge", "Si", "Ge"], "positions_A": [[0.0, 0.0, 0.709], [1.988, 0.0, 2.128], [1.988, 1.988, 3.547], [0.0, 1.988, 4.966], [0.0, 0.0, 6.385], [1.988, 0.0, 7.804], [1.988, 1.988, 9.223], [0.0, 1.988, 10.642], [0.0, 0.0, 12.06], [1.988, 0.0, 13.479], [1.988, 1.988, 14.898], [0.0, 1.988, 16.317], [0.0, 3.976, 0.709], [1.988, 3.976, 2.128], [1.988, 5.964, 3.547], [0.0, 5.964, 4.966], [0.0, 3.976, 6.385], [1.988, 3.976, 7.804], [1.988, 5.964, 9.223], [0.0, 5.964, 10.642], [0.0, 3.976, 12.06], [1.988, 3.976, 13.479], [1.988, 5.964, 14.898], [0.0, 5.964, 16.317], [3.976, 0.0, 0.709], [5.964, 0.0, 2.128], [5.964, 1.988, 3.547], [3.976, 1.988, 4.966], [3.976, 0.0, 6.385], [5.964, 0.0, 7.804], [5.964, 1.988, 9.223], [3.976, 1.988, 10.642], [3.976, 0.0, 12.06], [5.964, 0.0, 13.479], [5.964, 1.988, 14.898], [3.976, 1.988, 16.317], [3.976, 3.976, 0.709], [5.964, 3.976, 2.128], [5.964, 5.964, 3.547], [3.976, 5.964, 4.966], [3.976, 3.976, 6.385], [5.964, 3.976, 7.804], [5.964, 5.964, 9.223], [3.976, 5.964, 10.642], [3.976, 3.976, 12.06], [5.964, 3.976, 13.479], [5.964, 5.964, 14.898], [3.976, 5.964, 16.317], [7.948, 7.947, 17.724], [1.998, 7.948, 19.119], [2.015, 1.993, 20.54], [7.952, 1.992, 21.954], [7.944, 7.94, 23.293], [1.968, 7.946, 24.65], [1.984, 2.018, 26.028], [7.952, 1.996, 27.457], [7.944, 3.982, 17.73], [1.994, 3.981, 19.113], [1.984, 5.961, 20.524], [7.928, 5.959, 21.926], [0.017, 3.987, 23.315], [1.994, 3.981, 24.63], [2.015, 5.933, 26.044], [7.929, 5.956, 27.426], [3.982, 7.917, 17.692], [5.955, 7.925, 19.15], [5.937, 1.997, 20.548], [3.976, 2.019, 21.93], [3.984, 0.02, 23.266], [5.984, 7.924, 24.679], [5.969, 1.992, 26.051], [3.977, 1.992, 27.448], [3.987, 4.012, 17.698], [5.96, 4.004, 19.145], [5.966, 5.957, 20.531], [3.998, 5.933, 21.903], [3.957, 3.958, 23.288], [5.956, 4.003, 24.656], [5.939, 5.958, 26.066], [3.999, 5.96, 27.419], [7.948, 7.947, 28.855], [1.998, 7.948, 30.25], [2.015, 1.993, 31.671], [7.952, 1.992, 33.085], [7.944, 3.982, 28.861], [1.994, 3.981, 30.244], [1.984, 5.961, 31.655], [7.928, 5.959, 33.057], [3.982, 7.917, 28.823], [5.955, 7.925, 30.281], [5.937, 1.997, 31.679], [3.976, 2.019, 33.061], [3.987, 4.012, 28.829], [5.96, 4.004, 30.276], [5.966, 5.957, 31.662], [3.998, 5.933, 33.034]]}, "superlattice_after_relaxing": {"cell_A": [[7.952, 0.0, 0.0], [0.0, 7.952, 0.0], [0.0, 0.0, 33.723]], "symbols": ["Ge", "Ge", "Ge", "Ge", "Ge", "Ge", "Ge", "Ge", "Ge", "Ge", "Ge", "Ge", "Ge", "Ge", "Ge", "Ge", "Ge", "Ge", "Ge", "Ge", "Ge", "Ge", "Ge", "Ge", "Ge", "Ge", "Ge", "Ge", "Ge", "Ge", "Ge", "Ge", "Ge", "Ge", "Ge", "Ge", "Ge", "Ge", "Ge", "Ge", "Ge", "Ge", "Ge", "Ge", "Ge", "Ge", "Ge", "Ge", "Ge", "Ge", "Ge", "Ge", "Si", "Ge", "Ge", "Ge", "Ge", "Ge", "Ge", "Ge", "Si", "Si", "Ge", "Ge", "Ge", "Ge", "Ge", "Si", "Ge", "Ge", "Ge", "Ge", "Ge", "Ge", "Si", "Ge", "Si", "Ge", "Si", "Si", "Ge", "Ge", "Ge", "Ge", "Ge", "Ge", "Ge", "Ge", "Ge", "Ge", "Ge", "Si", "Ge", "Ge", "Si", "Ge"], "positions_A": [[-0.004, -0.002, 0.733], [1.994, -0.001, 2.136], [1.989, 1.987, 3.554], [0.002, 1.988, 4.973], [0.001, -0.001, 6.387], [1.987, -0.001, 7.806], [1.988, 1.988, 9.222], [0.001, 1.988, 10.64], [0.001, -0.0, 12.056], [1.988, 0.002, 13.474], [1.988, 1.987, 14.898], [-0.007, 1.985, 16.308], [-0.004, 3.977, 0.731], [1.993, 3.976, 2.138], [1.992, 5.964, 3.554], [-0.0, 5.963, 4.969], [0.001, 3.977, 6.388], [1.988, 3.976, 7.806], [1.988, 5.964, 9.223], [0.001, 5.964, 10.64], [0.001, 3.976, 12.056], [1.987, 3.974, 13.476], [1.984, 5.965, 14.888], [-0.001, 5.968, 16.312], [3.98, 0.021, 0.712], [5.958, 0.005, 2.145], [5.963, 1.987, 3.563], [3.974, 1.988, 4.975], [3.975, -0.0, 6.39], [5.965, -0.0, 7.805], [5.964, 1.988, 9.223], [3.976, 1.988, 10.64], [3.976, -0.0, 12.056], [5.964, 0.001, 13.47], [5.964, 1.987, 14.885], [3.983, 1.987, 16.309], [3.98, 3.953, 0.712], [5.96, 3.97, 2.146], [5.96, 5.964, 3.555], [3.976, 5.964, 4.974], [3.975, 3.976, 6.39], [5.965, 3.976, 7.806], [5.964, 5.964, 9.223], [3.975, 5.964, 10.64], [3.975, 3.976, 12.057], [5.965, 3.975, 13.472], [5.968, 5.965, 14.885], [3.978, 5.965, 16.299], [7.945, 7.955, 17.735], [1.993, 7.96, 19.135], [2.011, 1.994, 20.559], [7.951, 1.993, 21.968], [7.944, 7.938, 23.297], [1.969, 7.946, 24.649], [1.983, 2.02, 26.025], [7.952, 1.998, 27.454], [7.946, 3.974, 17.72], [1.987, 3.97, 19.123], [1.982, 5.96, 20.524], [7.928, 5.958, 21.929], [0.017, 3.99, 23.32], [1.994, 3.982, 24.629], [2.015, 5.932, 26.041], [7.929, 5.954, 27.422], [3.984, 7.948, 17.725], [5.96, 7.931, 19.168], [5.941, 2.0, 20.561], [3.977, 2.021, 21.937], [3.985, 0.019, 23.267], [5.984, 7.923, 24.68], [5.969, 1.993, 26.049], [3.976, 1.993, 27.442], [3.983, 3.981, 17.72], [5.967, 3.999, 19.148], [5.968, 5.954, 20.534], [3.998, 5.932, 21.903], [3.957, 3.96, 23.29], [5.956, 4.004, 24.657], [5.939, 5.958, 26.064], [3.999, 5.959, 27.411], [7.949, 7.945, 28.845], [2.0, 7.946, 30.236], [2.026, 1.988, 31.652], [7.953, 1.987, 33.04], [7.944, 3.983, 28.86], [2.0, 3.984, 30.238], [1.99, 5.965, 31.649], [7.923, 5.965, 33.032], [3.981, 7.915, 28.809], [5.953, 7.925, 30.26], [5.927, 1.987, 31.661], [3.975, 1.989, 33.054], [3.987, 4.013, 28.82], [5.955, 4.005, 30.272], [5.961, 5.967, 31.648], [4.003, 5.962, 33.034]]}, "run_times": ["r²SCAN+rVV10 relaxation of a strained layer in VASP, 2 runs (4 to 32 atoms): 59 to 1,668 s each on 16 vCPUs (AMD EPYC, Intel Xeon).", "r²SCAN and HSE06 levels of a strained layer in VASP, 2 runs (4 to 32 atoms): 284 to 2,123 s each on 16 vCPUs (AMD EPYC).", "r²SCAN levels of a strained layer, without and with spin–orbit coupling, in VASP, 2 runs (4 to 32 atoms): 88 to 692 s each on 16 vCPUs (AMD EPYC, Intel Xeon).", "r²SCAN relaxation of the superlattice in VASP (96 atoms): 929 s on 60 vCPUs (AMD EPYC)."]}